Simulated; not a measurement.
{"formula": "KNaCe2S4", "space_group": "Imma", "property": "refractive index and optical absorption", "method": {"name": "r²SCAN+rVV10 by independent particles, moved to HSE06's gap, without excitons, local fields, phonons or spin–orbit coupling", "program": "dft", "known_error": "We have no test on magnets, and in our tests on 54 other crystals with direct gaps over 1.2 eV, it missed the refractive index measured below the gap by 3% on average."}, "notes": ["Spin–orbit coupling, which is left out, splits a partly filled f shell, and may change the gap and this spectrum markedly.", "The onsets share the error of HSE06's gap. We have no test on such magnets, and in our tests on 44 magnetic insulators of 3d metals HSE06 missed the measured gap by 0.7 eV on average.", "The remaining notes are on the crystal's structure and ground state.", "r²SCAN leaves the 4f electron of trivalent Ce at the Fermi level, which can make an insulator a metal. A partly filled 4f shell has several states in r²SCAN, and a calculation can end in one that is up to 0.1 eV per atom above the lowest.", "Beside the open 4f shell of trivalent Ce, Eu or Yb, the gap in r²SCAN+rVV10 usually opens at the 4f levels, and was 4 to 8 times too narrow in our tests on five oxides.", "r²SCAN+rVV10 can choose the wrong magnetic order, or give one to a crystal that really has none."], "caution": "Some of these results are doubtful; see the notes after them.", "structure": {"cell": {"a": 8.348, "b": 8.475, "c": 11.912}, "sites": [["K", "4c", 0.25, 0.25, 0.25], ["Na", "4a", 0, 0, 0], ["Ce", "4b", 0, 0, 0.5], ["Ce", "4d", 0.25, 0.25, 0.75], ["S", "8h", 0, 0.0217, 0.7413], ["S", "8i", 0.2354, 0.25, 0.5102]], "relaxed_in": "r²SCAN+rVV10", "starting_structure": "a calculated one from the Alexandria database"}, "values": {"refractive_index_at_long_wavelengths": 2.05, "electronic_permittivity": 4.2, "refractive_index_at_589_nm": 2.12, "birefringence_at_long_wavelengths": 0.003, "birefringence_at_589_nm": 0.004, "abbe_number": null, "onset_of_direct_absorption_at_1_per_μm_eV": 2.74, "onset_above_band_gap_eV": 0.21, "onset_of_direct_absorption_at_10_per_μm_eV": 5.2, "direct_absorption_at_589_nm_per_μm": 0, "efficiency_of_an_ideal_solar_cell_0.5_μm_thick_by_direct_absorption_percent": 8.4}, "ground_state": {"method": "r²SCAN+rVV10", "program": "dft", "energy_above_hull_meV_per_atom": 19, "magnetic_order": "ferromagnetic", "kind_of_order_is_decided_in_this_method": false}, "notes_on_the_results": {"notes": ["Every transition is moved up by 2.09 eV, which makes the least direct gap 2.52 eV, as in HSE06. That is also its band gap.", "The transition across r²SCAN+rVV10's least direct gap, at Γ, is weak: its Kane energy 2|p|²/m is 0.02 eV, as a mean over polarisations (0.01 along a, 0.04 along b and 0.00 along c). That is summed over the 2 transitions within about 0.03 eV of the lowest. The first transition at that point whose mean Kane energy is 1 eV or more lies 2.48 eV higher.", "Some polarisation reaches 1 per μm at 2.60 eV, and at 2.80 eV all of them do, a spread of 0.20 eV. By axis, it is first reached at 2.80 eV along a, 2.60 eV along b and 2.72 eV along c.", "Up to 10 eV, the mean ε₂, smoothed by 0.1 eV, has peaks of 0.36 at 2.9 eV, 6.1 at 6.3 eV and 8.2 at 9.0 eV.", "The mean index rises by 0.0826 from 656 to 486 nm, for an Abbe number of 13.6, which doesn't count, since the crystal absorbs at or near those wavelengths.", "Sunlight (AM1.5G) offers 5.9 mA/cm² above the band gap of 2.52 eV, of which a film 500 nm thick on a mirror, with no reflection at its front, absorbs 4.1. With only the radiative loss of a perfect absorber with that gap, a film's efficiency would be 8.4%. That is as uncertain as the absorption near the edge.", "The shift exceeds the gap that it corrects, so the strength of the absorption near the edge is uncertain. Where that absorption is strong, the index is uncertain too, even at long wavelengths. In a magnet one shift for all transitions is crude, and those within an ion's own shell, which colour many such crystals, are missing. r²SCAN+rVV10 misplaces the f levels of Ce, so the transitions from or to them are unreliable.", "The remaining notes are on the crystal's structure and ground state.", "The magnetic order is undecided, since the lowest states are too close to rank with confidence.", "The gap depends on the order: in r²SCAN+rVV10 and on the same k-points, another state, with opposed spins and no net moment, has a gap that is 0.08 eV wider."]}, "run_times": {"this_property": ["HSE06 single point with band energies (16 atoms, 16 k-points, bands at 3 k-points, spin-polarised): 2.0 min on 16 vCPUs (AMD EPYC).", "r²SCAN+rVV10 single point with independent-particle optics, 2 runs (16 atoms, 128 k-points, spin-polarised): 3.0 min (1 k-point for the optics, 69 empty bands) and 7.2 min (124 empty bands, k·p interpolation between the k-points) on 16 vCPUs.", "Together these used 3.3 vCPU-hours."]}}